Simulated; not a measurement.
{"formula": "TiRh", "space_group": "P4/mmm", "property": "relaxed structure and ground state", "method": {"name": "PBEsol", "program": "dft", "in_general": "The crystal is relaxed with density functional theory in a plane-wave PAW code, using PBEsol, a GGA functional, with spin. DFT starts from a learned potential's guess (PET-MAD or PET-OMat) where that lies near the starting structure, and from the starting structure too where the guess goes far. A few collinear magnetic orders are tried wherever a moment survives, and the relaxation keeps the starting symmetry unless such an order lowers it. All this is at 0 K, for perfectly ordered crystals, without zero-point energy, spin–orbit coupling, a Hubbard U or long-range dispersion forces."}, "structure": {"cell": {"a": 2.923, "c": 3.378}, "sites": [["Ti", "1a", 0, 0, 0], ["Rh", "1d", 0.5, 0.5, 0.5]], "relaxed_in": "PBEsol", "starting_structure": "a calculated one from the Materials Project", "before_relaxation": {"space_group": "P4/mmm", "cell": {"a": 2.941, "c": 3.411}, "sites": [["Ti", "1a", 0, 0, 0], ["Rh", "1d", 0.5, 0.5, 0.5]]}}, "values": {"volume_Å3_per_atom": 14.43, "density_g_per_cm3": 8.67, "formation_energy_eV_per_atom": -0.741, "band_gap_eV": 0.0, "magnetic_order": "none"}, "notes_on_the_results": {"notes": ["Relaxed TiRh: space group P4/mmm, 2 atoms in the primitive cell, 14.43 Å³ per atom, 8.67 g/cm³", "Neighbours: Ti has 8 Rh at 2.67 Å and 6 Ti (4 at 2.92 and 2 at 3.38 Å). Rh has 8 Ti at 2.67 Å and 4 Rh at 2.92 Å [cuboctahedron].", "Formation energy: −0.741 eV per atom, from ω-Ti (space group P6/mmm; PBEsol puts this form 14 meV per atom lower than hcp Ti) and fcc Rh (space group Fm-3m).", "Magnetism: no moments. No lower state came from starting with parallel or opposed spins.", "Band gap (PBEsol): none, so it is a metal. The density of states at the Fermi level, averaged over about 0.1 eV, is 1.28 per eV per atom."]}, "run_times": {"this_calculation": ["PBEsol single point, 16 runs: from 3 s (2 atoms, 1,764 k-points, spin-polarised, light settings) to 8 s (4 atoms, 1,000 k-points, spin-polarised, light settings) on 4 vCPUs, summing to 84 s.", "PBEsol relaxation, 2 runs (2 atoms): 7 s (2,880 k-points, 5 steps) and 11 s (7,220 k-points, 4 steps) on 4 vCPUs.", "PBEsol single point with band energies (2 atoms, 1,452 k-points, bands at 580 k-points): 4 s on 4 vCPUs (Intel Xeon).", "Together these used 7.1 vCPU-minutes."]}}